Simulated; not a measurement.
{"formula": "Hf3Ni2Si3", "space_group": "Cmcm", "property": "phonon spectrum", "method": {"name": "harmonic phonons by finite displacements in r²SCAN", "program": "The DFT code for the forces and phonopy 4.13 for the interpolation, with our own scripts for the force constants and sums", "known_error": "In our tests on crystals that r²SCAN makes metals without moments, the entropy at 298 K was typically 2% from the measured one and at worst 13% too low (13 crystals), the highest optical frequency at Γ, without any longitudinal shift, typically 4% and at worst 14% (14), and the zone's boundary wasn't tested."}, "notes": ["The force constants are from frozen waves at 6 distinct wavevectors, on a superlattice that is at least 7 Å across.", "The electrons are smeared by 0.15 eV, which weakens any anomaly that comes from the Fermi surface.", "On a superlattice under 10 Å across the displacements may be off by 5% or more, since it has few of the long waves on which they rest.", "The sums over the modes are given whether or not the crystal survives to each temperature, and leave out anharmonicity, thermal expansion and the electrons' part.", "The k-points can move a metal's low modes far: in our tests a denser mesh raised one by half in one metal, and made a large imaginary one real in another.", "An instability that the Fermi surface causes between the calculated wavevectors could be missed, as could a weak one to a uniform strain.", "The Debye temperature is that of a Debye spectrum with the same mean frequency, and can lie far from the usual one, which rests on the sound waves.", "The dispersion's lines are in the reciprocal axes of the conventional cell, and run from Γ up to the wave that doubles the primitive cell. A point with * is interpolated, which is least sure for the lowest branches, and can make a real mode imaginary. On a superlattice under 10 Å across, a low mode with * can be off by half or more, as one was in our test of HfVGe.", "Wavevectors q are in the reciprocal axes of the conventional cell. After ≡ comes the shortest equivalent one.", "The values leave out spin–orbit coupling."], "values": {"has_imaginary_modes": false, "highest_frequency_cm-1": 416, "optical_frequencies_at_gamma_cm-1": [73, 76, 81, 92, 106, 115, 117, 118, 118, 132, 132, 134, 137, 139, 144, 145, 150, 157, 157, 168, 172, 173, 174, 193, 194, 198, 208, 299, 302, 304, 305, 340, 347, 353, 355, 370, 370, 371, 375, 400, 401, 405, 408, 414, 414], "frequencies_at_zone_boundary_cm-1": {"q = (0, 0, 1/2)": [41, 41, 43, 43, 70, 70, 102, 102, 110, 110, 118, 118, 133, 133, 135, 135, 146, 146, 150, 150, 152, 152, 171, 171, 173, 173, 192, 192, 203, 203, 301, 301, 304, 304, 342, 342, 354, 354, 370, 370, 373, 373, 400, 400, 407, 407, 414, 414], "q = (1, 0, 1/2) ≡ (0, 1, 1/2)": [74, 74, 97, 97, 98, 98, 104, 104, 107, 107, 127, 127, 133, 133, 137, 137, 140, 140, 142, 142, 148, 148, 165, 165, 175, 175, 207, 207, 210, 210, 298, 298, 304, 304, 338, 338, 356, 356, 369, 369, 371, 371, 399, 399, 403, 403, 408, 408], "q = (1, 0, 0) ≡ (0, 1, 0)": [75, 90, 90, 93, 98, 99, 104, 104, 110, 119, 119, 123, 128, 130, 134, 135, 138, 142, 145, 147, 147, 154, 163, 165, 174, 176, 205, 205, 211, 212, 297, 301, 304, 306, 337, 340, 356, 358, 369, 370, 370, 373, 396, 402, 403, 403, 407, 408], "q = (1/2, 1/2, 1/2)": [88, 88, 105, 105, 109, 109, 114, 114, 114, 114, 121, 121, 126, 126, 134, 134, 137, 137, 144, 144, 154, 154, 174, 174, 194, 194, 205, 205, 217, 217, 300, 300, 323, 323, 348, 348, 350, 350, 374, 374, 390, 390, 401, 401, 411, 411, 415, 415], "q = (1/2, 1/2, 0)": [88, 88, 102, 104, 110, 110, 111, 112, 115, 115, 116, 124, 124, 131, 132, 134, 134, 143, 143, 143, 152, 162, 172, 175, 191, 198, 202, 206, 216, 219, 296, 302, 322, 323, 348, 348, 349, 350, 369, 378, 389, 390, 401, 401, 410, 412, 415, 416]}, "dispersion_cm-1": {"(ζ, 0, 0)": {"ζ = 0": [0, 0, 0, 73, 76, 81, 92, 106, 115, 117, 118, 118, 132, 133, 134, 137, 139, 144, 145, 149, 157, 157, 168, 172, 173, 174, 193, 194, 198, 208, 299, 302, 304, 305, 340, 347, 353, 355, 370, 370, 371, 375, 400, 401, 405, 408, 414, 414], "ζ = 1/2*": [87, 90, 102, 104, 109, 109, 112, 112, 115, 115, 117, 125, 126, 131, 132, 133, 136, 140, 142, 143, 150, 157, 183, 184, 186, 187, 203, 206, 216, 220, 297, 302, 323, 323, 348, 349, 349, 350, 369, 379, 387, 392, 400, 401, 413, 413, 413, 415], "ζ = 1": [75, 90, 90, 93, 98, 99, 104, 104, 110, 119, 119, 123, 128, 130, 134, 135, 138, 142, 145, 147, 147, 154, 163, 165, 174, 176, 205, 205, 211, 212, 297, 301, 304, 306, 337, 340, 356, 358, 369, 370, 370, 373, 396, 402, 403, 403, 407, 408]}, "(0, ζ, 0)": {"ζ = 0": [0, 0, 0, 73, 76, 81, 92, 106, 115, 117, 118, 118, 132, 133, 134, 137, 139, 144, 145, 149, 157, 157, 168, 172, 173, 174, 193, 194, 198, 208, 299, 302, 304, 305, 340, 347, 353, 355, 370, 370, 371, 375, 400, 401, 405, 408, 414, 414], "ζ = 1/2*": [54, 56, 74, 75, 84, 92, 103, 107, 113, 117, 121, 125, 127, 127, 133, 141, 141, 143, 145, 145, 154, 155, 168, 169, 170, 175, 197, 199, 205, 208, 297, 300, 305, 306, 339, 344, 355, 356, 369, 370, 371, 374, 400, 401, 401, 405, 411, 412], "ζ = 1": [75, 90, 90, 93, 98, 99, 104, 104, 110, 119, 119, 123, 128, 130, 134, 135, 138, 142, 145, 147, 147, 154, 163, 165, 174, 176, 205, 205, 211, 212, 297, 301, 304, 306, 337, 340, 356, 358, 369, 370, 370, 373, 396, 402, 403, 403, 407, 408]}, "(0, 0, ζ)": {"ζ = 0": [0, 0, 0, 73, 76, 81, 92, 106, 115, 117, 118, 118, 132, 133, 134, 137, 139, 144, 145, 149, 157, 157, 168, 172, 173, 174, 193, 194, 198, 208, 299, 302, 304, 305, 340, 347, 353, 355, 370, 370, 371, 375, 400, 401, 405, 408, 414, 414], "ζ = 1/4*": [21, 22, 36, 61, 62, 92, 97, 100, 107, 116, 118, 120, 133, 133, 134, 137, 142, 145, 146, 150, 155, 155, 169, 173, 173, 173, 192, 193, 200, 207, 300, 302, 303, 305, 340, 345, 354, 355, 370, 370, 372, 374, 400, 401, 406, 407, 414, 414], "ζ = 1/2": [41, 41, 43, 43, 70, 70, 102, 102, 110, 110, 118, 118, 133, 133, 135, 135, 146, 146, 150, 150, 152, 152, 171, 171, 173, 173, 192, 192, 203, 203, 301, 301, 304, 304, 342, 342, 354, 354, 370, 370, 373, 373, 400, 400, 407, 407, 414, 414]}}, "density_of_states": {"bin_width_cm-1": 25, "percent_of_modes": [0, 0, 2, 7, 15, 18, 7, 7, 6, 0, 0, 3, 6, 4, 9, 6, 10]}, "mean_frequency_cm-1": 223, "mean_frequency_by_element_cm-1": {"Hf": 126, "Ni": 193, "Si": 341}, "debye_temperature_of_the_mean_frequency_K": 428, "widest_gap_cm-1": 76, "branch_groups": [{"branches": 30, "range_cm-1": [0, 220], "kinetic_energy_percent": {"Hf": 59, "Ni": 35}}, {"branches": 4, "range_cm-1": [296, 323], "kinetic_energy_percent": {"Si": 82, "Ni": 15}}, {"branches": 4, "range_cm-1": [337, 358], "kinetic_energy_percent": {"Si": 90}}, {"branches": 10, "range_cm-1": [368, 416], "kinetic_energy_percent": {"Si": 91}}], "zero_point_energy_meV_per_atom": 41.5, "vibrational_free_energy_meV_per_atom": {"50 K": 41, "100 K": 39, "200 K": 24, "298 K": -1, "600 K": -117, "1000 K": -330}, "vibrational_entropy_J_per_K_mol_atoms": {"50 K": 2.2, "100 K": 8.3, "200 K": 19.7, "298 K": 28.1, "600 K": 44.5, "1000 K": 57.0}, "isochoric_heat_capacity_J_per_K_mol_atoms": {"50 K": 5.4, "100 K": 12.7, "200 K": 19.7, "298 K": 22.2, "600 K": 24.2, "1000 K": 24.7}, "isochoric_specific_heat_at_298_K_J_per_g_K": 0.241, "mean_on_site_force_constant_N_per_m": {"Hf": 189, "Ni": 149, "Si": 203}, "rms_displacement_along_one_axis_at_298_K_Å": {"Hf": 0.059, "Ni": 0.073, "Si": 0.066}, "rms_displacement_along_one_axis_at_0_K_Å": {"Hf": 0.029, "Ni": 0.041, "Si": 0.045}, "rms_displacement_by_axis_at_298_K_Å": {"Hf": {"a": 0.062, "b": 0.06, "c": 0.056}, "Ni": {"a": 0.068, "b": 0.066, "c": 0.085}, "Si": {"a": 0.062, "b": 0.073, "c": 0.063}}}, "structure": {"cell": {"a": 3.825, "b": 9.801, "c": 12.854}, "sites": [["Hf", "4c", 0, 0.1336, 0.25], ["Hf", "8f", 0, 0.4264, 0.1177], ["Ni", "8f", 0, 0.2814, 0.5881], ["Si", "4c", 0, 0.8385, 0.25], ["Si", "8f", 0, 0.1118, 0.0407]], "relaxed_in": "r²SCAN", "starting_structure": "a measured one from the Crystallography Open Database"}, "ground_state": {"method": "r²SCAN", "program": "dft", "energy_above_hull_meV_per_atom": 0, "magnetic_order": "none"}, "notes_on_the_results": {"notes": ["The zone's boundary is listed only where a wave doubles the cell. The softest mode there has 74% of its kinetic energy on Hf, 16% on Ni and 11% on Si, and moves the atoms mostly along b."]}, "run_times": {"this_property": ["r²SCAN single point (16 atoms, 192 k-points): 1.7 min on 4 vCPUs (Intel Xeon).", "r²SCAN single point, 65 runs: from 17 s (16 atoms, 192 k-points) to 7.5 min (32 atoms, 96 k-points) on 16 vCPUs, summing to 2.1 h.", "phonopy, phonon spectrum and thermal properties from given force constants (16 atoms): 2 s on 4 vCPUs (AMD EPYC).", "phonopy, phonon density of states from given force constants (16 atoms): 1 s on 4 vCPUs (AMD EPYC).", "phonopy, phonon dispersion from given force constants (16 atoms): 2 s on 4 vCPUs (AMD EPYC).", "Together these used 33 vCPU-hours."]}}